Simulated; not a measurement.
{"formula": "Pt2Au3Zn4", "space_group": "C2/m", "property": "Bader charges", "method": {"name": "r²SCAN, with Bader's analysis of the density", "program": "our DFT code", "known_error": "In our tests on over 100 crystals, our DFT code's and VASP's mean charges of an element differed by 0.01 e in the median, and by about 0.3 e at most, in perchlorates, where our DFT code's match a calculation with all the electrons."}, "notes": ["Sites are numbered by element in the order of the structure's list, and are given only where an element's atoms differ by 0.05 e or more.", "A Bader charge is not an oxidation state: in a salt it's usually smaller, and in an alloy it also counts how the atoms share the space.", "Our own script averages the atoms' charges, and gives any maximum of the density on a bond between two like atoms of a non-metal or metalloid to those atoms.", "Electrons between the atoms, as in an electride, count as an atom's unless the density has a maximum there.", "The values leave out spin–orbit coupling."], "structure": {"cell": {"a": 8.293, "b": 4.023, "c": 8.368, "beta": 101.39}, "sites": [["Pt", "4i", 0.3345, 0, 0.7914], ["Au", "2a", 0, 0, 0], ["Au", "4i", 0.3343, 0, 0.4253], ["Zn", "4i", 0.0066, 0, 0.3311], ["Zn", "4i", 0.3343, 0, 0.1093]], "relaxed_in": "r²SCAN", "starting_structure": "a calculated one from the Alexandria database"}, "values": {"mean_charges_e": {"Pt": -0.66, "Au": -0.42, "Zn": 0.65}, "charges_of_unlike_sites_e": {"Au1": -0.46, "Au2": -0.4}, "mean_basin_volumes_Å3": {"Pt": 19.0, "Au": 18.5, "Zn": 10.8}}, "ground_state": {"method": "r²SCAN", "program": "our DFT code", "energy_above_hull_meV_per_atom": 40, "magnetic_order": "none"}, "run_times": {"this_property": ["Our DFT code, r²SCAN single point with Bader charges (9 atoms, 648 k-points): 14 s on 16 vCPUs (AMD EPYC)."]}}